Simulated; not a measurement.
{"title": "Co-reactant's ligand exchange, on hydroxylated monoclinic HfO₂(-111), with 2.3 terminal OH and 2.3 bridging OH per nm²: first Hf(NMe₂)₄ binds at O–H and loses NMe₂ as HNMe₂; then the grafted group loses NMe₂ as HNMe₂ to another O–H; and in this step H₂O replaces the grafted group's NMe₂ with OH, releasing HNMe₂", "sort": "co-reactant's ligand exchange", "process": "Steps of this sort occur in a co-reactant's half-cycle of atomic layer deposition. These molecules and this surface are one of many combinations that were calculated for comparison, and need not be a working process.", "equation": "(O)₂Hf(NMe₂)₂* + H₂O → (O)₂Hf(NMe₂)(OH)* + HNMe₂", "notation": "A star marks what is bound to the surface. The atoms before a grafted atom count the surface's hydrogens that its ligands have taken, and it may be bonded to more. NMe₂ is dimethylamido.", "surface": "hydroxylated monoclinic HfO₂(-111), with 2.3 terminal OH and 2.3 bridging OH per nm², carrying the product of O–H* + Hf(NMe₂)₄ → O–Hf(NMe₂)₃* + HNMe₂, and then of O–H* + O–Hf(NMe₂)₃* → (O)₂Hf(NMe₂)₂* + HNMe₂. Its Hf atom is bonded to four O of the face's own", "molecules": ["Hf(NMe₂)₄, tetrakis(dimethylamido)hafnium (TDMAH)", "H₂O, water", "HNMe₂, dimethylamine"], "series": [{"series": "on several surfaces: first Hf(NMe₂)₄ binds at X–H and loses NMe₂ as HNMe₂; then the grafted group loses NMe₂ as HNMe₂ to another X–H; and in this step H₂O replaces the grafted group's NMe₂ with OH, releasing HNMe₂", "what_changes": "the surface", "here": "hydroxylated monoclinic HfO₂(-111), with 2.3 terminal OH and 2.3 bridging OH per nm²"}, {"series": "on hydroxylated monoclinic HfO₂(-111), with 2.3 terminal OH and 2.3 bridging OH per nm²: first HfL₄ binds at O–H and loses L as HL; then the grafted group loses L as HL to another O–H; and in this step H₂O replaces the grafted group's L with OH, releasing HL", "what_changes": "the ligand L", "here": "NMe₂"}, {"series": "on hydroxylated monoclinic HfO₂(-111), with 2.3 terminal OH and 2.3 bridging OH per nm²: first a precursor of Hf binds at O–H and loses NMe₂ as HNMe₂; then the grafted group loses NMe₂ as HNMe₂ to another O–H; and in this step H₂O replaces the grafted group's NMe₂ with OH, releasing HNMe₂", "what_changes": "the rest of the precursor", "here": "Hf(NMe₂)₄"}, {"series": "on hydroxylated monoclinic HfO₂(-111), with 2.3 terminal OH and 2.3 bridging OH per nm²: H₂O replaces one NMe₂ of grafted Hf(NMe₂)₄", "what_changes": "the number of ligands lost to the surface before", "here": 2}], "method": {"slab": "The slab was cut from the bulk crystal, with 3 trilayers, of which the lowest is held. Water was split on it, at places that were sought with the learned potential PET-MAD and ranked in r²SCAN+rVV10. Its back has the same ending, which is held too. The cell has r²SCAN+rVV10's own lattice constants. A terminal OH can lean over to bridge two Hf at almost no change of energy, so an adsorbate can move it. On the like face of ZrO₂ every OH is bridging. For this record DFT relaxed all but the 45 held atoms of the slab's 143 (Hf₃₇C₄H₂₂N₂O₇₈), in a periodic cell of 11.87 by 12.09 Å at 114° (1.31 nm²) that is 27.5 Å high.", "dft": "Plane-wave PAW DFT in our DFT code, with a cutoff of 540 eV (around which the plane waves fade out), the Γ point alone, Gaussian smearing of 0.01 eV and a dipole correction. Each gas is one molecule in a box, at the same cutoff. Structures were converged on r²SCAN+rVV10's own forces, to 0.03 eV/Å unless a doubt says otherwise, by our optimiser, in which a learned potential only chooses the next point. Each energy is then a single point with a search for lower electronic states, magnetic ones included. The values in HSE06-D3(BJ), rev-vdW-DF2, RPBE and ωB97M-V are such single points on r²SCAN+rVV10's structures, and not those methods' own minima or saddles. RPBE has no dispersion term, so can put a state that dispersion binds, as it does a large adsorbed molecule, far too high.", "search": "Paths were searched with the potential PET-MAD (PET-MAD-S 1.6, learned from r²SCAN without spin), with D3(BJ) added. From 3 choices of reacting atoms it relaxed 221 poses with the bonds half made, tried to climb from 15 of them to saddles, and drove the bonds from 20 other starts, and found 30 paths, repeats included. The choices were of these sorts: at the grafted Hf, with the molecule's hydrogen going straight to the NMe₂; at the grafted Hf, with the molecule's proton passed on by an OH bonded to one Hf. A second learned potential made 129 further searches for saddles and relaxed 200 poses of the adsorbed gas. The path that is given began as the second potential's proposal. 5 of the lowest paths were then tried in DFT. The record gives one that runs downhill from the gas if there is one, and otherwise the lowest, preferring those without side reactions. Each saddle has a negative curvature in DFT, and was followed down on both sides. A lower path, or another reaction altogether, may exist. Any barrier between the gas and the path's start wasn't searched for in DFT.", "zero_point_terms": "They are harmonic, from the vibrations of 18 atoms at and around the reacting bonds, with all the others held. Each is for r²SCAN+rVV10's own states, and needn't suit a method whose value is between others.", "warnings": "The optimiser's points go through the program's interface for dynamics, which can warn of a trajectory's energy whenever the search jumps to an unrelated structure. A real change of electronic state at a given structure shows against its single point, and is then listed as a doubt."}, "known_errors": ["This sort of step missed our check against measurements. Against 4 measured apparent activation energies, of silanes with silica's OH and of water with Al–CH₃, with zero-point terms added, r²SCAN+rVV10 was off by 0.27 eV on average (31% of their mean size), and too low in 2. On the same structures the error was 0.26 eV (30%) in HSE06-D3(BJ), 0.28 eV (33%) in rev-vdW-DF2, 0.48 eV (56%) in RPBE. Of 5 differences over 0.3 eV between those cases, r²SCAN+rVV10 had the right sign in 3, and was off by 0.45 eV (55%) on average. One reference was measured in supercritical CO₂, and one is our slope through two measured rates. No barrier of a metal precursor, or on a nitride, was checked. As a rough test of energies, one molecule's ligand exchanges in r²SCAN+rVV10 released this share of a whole cycle's measured heat, which includes the film's condensation: 72% for Al₂O₃.", "In 97 random steps of this kind, searched with one potential, a second search with twice the tries found a path more than 0.1 eV lower, or one with no barrier, in 16, where barriers averaged 0.9 eV. Three slower ones hadn't ended, and neither search can find a mechanism that wasn't among its routes.", "On our structures, mostly of non-metals, VASP's single points repeated 133 of r²SCAN+rVV10's barriers to 0.008 eV on average (1% of their mean size), and 159 reaction energies to 0.012 eV (1%). A finer k-mesh moved such values by under 0.01 eV on average (under 1%), and by 0.17 eV at most.", "Energies are electronic ones, extrapolated to no smearing, with no zero-point, thermal or entropy terms and no spin–orbit coupling. They hold for this slab and coverage, and the slab's size wasn't varied for this case."], "doubts": ["Some of these results are doubtful; see the notes after them."], "reacting_bonds": {"site_and_mechanism": "at the grafted Hf, with the molecule's hydrogen going straight to the NMe₂", "bonds_to_form": ["H145–N127", "Hf125–O144"], "bonds_to_break": ["O144–H145"], "bonds_free_to_break_or_stay": ["Hf125–N127"]}, "outcome": "Two saddles were found on the path. The path's largest rise is from the path's end to the products apart.", "values": [{"quantity": "barrier", "definition": "The energy of saddle 2 less that of the path's start. It's the path's largest rise from a minimum to a later saddle. In RPBE, another of the path's saddles or minima gives a larger value, which is the one given.", "eV": {"r²SCAN+rVV10": 0.83, "HSE06-D3(BJ)": 0.85, "rev-vdW-DF2": 0.73, "RPBE": 0.54, "ωB97M-V": 0.94}, "agreement": "The slab's 4 methods with dispersion span 0.21 eV, or 25% of r²SCAN+rVV10's value.", "zero_point_term_to_add_eV": {"r²SCAN+rVV10": -0.09}}, {"quantity": "saddle's energy from the gas", "definition": "The energy of saddle 2 less that of the reactants apart. It's negative where the saddle lies below the gas's level. In RPBE, another of the path's saddles or minima gives a larger value, which is the one given.", "eV": {"r²SCAN+rVV10": -0.73, "HSE06-D3(BJ)": -0.58, "rev-vdW-DF2": -0.58, "RPBE": -0.07, "ωB97M-V": -0.6}, "agreement": "The slab's 4 methods with dispersion agree on the sign, and span 0.15 eV, or 21% of r²SCAN+rVV10's value. RPBE, without dispersion, has the same sign as r²SCAN+rVV10.", "zero_point_term_to_add_eV": {"r²SCAN+rVV10": 0.02}}, {"quantity": "reverse barrier", "definition": "The energy of saddle 2 less that of the path's end. It's the largest such rise on the way back from the path's end. In RPBE, another of the path's saddles or minima gives a larger value, which is the one given.", "eV": {"r²SCAN+rVV10": 1.01, "HSE06-D3(BJ)": 1.02, "rev-vdW-DF2": 0.98, "RPBE": 1.04, "ωB97M-V": 1.19}, "agreement": "The slab's 4 methods with dispersion span 0.21 eV, or 21% of r²SCAN+rVV10's value.", "zero_point_term_to_add_eV": {"r²SCAN+rVV10": -0.11}}, {"quantity": "largest rise", "definition": "Each method's own largest rise from one state to a later one, between the reactants and the products, among the states that it calculated. In r²SCAN+rVV10 it's from the path's end to the products apart.", "eV": {"r²SCAN+rVV10": 1.25, "HSE06-D3(BJ)": 1.22, "rev-vdW-DF2": 1.1, "RPBE": 0.54, "ωB97M-V": 1.3}, "agreement": "The slab's 4 methods with dispersion span 0.20 eV, or 16% of r²SCAN+rVV10's value.", "zero_point_term_to_add_eV": {"r²SCAN+rVV10": -0.08}}, {"quantity": "adsorption energy", "definition": "The energy of the path's start less that of the reactants apart. It's negative where the gas binds, before it reacts. Only places near the reacting sites were searched.", "eV": {"r²SCAN+rVV10": -1.55, "HSE06-D3(BJ)": -1.43, "rev-vdW-DF2": -1.31, "RPBE": -0.61, "ωB97M-V": -1.53}, "agreement": "The slab's 4 methods with dispersion agree on the sign, and span 0.24 eV, or 15% of r²SCAN+rVV10's value. RPBE, without dispersion, has the same sign as r²SCAN+rVV10.", "zero_point_term_to_add_eV": {"r²SCAN+rVV10": 0.11}}, {"quantity": "reaction energy", "definition": "The energy of the products apart less that of the reactants apart. It's negative where the step releases energy. The surface after was relaxed from this path's end, and may not be in its lowest form.", "eV": {"r²SCAN+rVV10": -0.48, "HSE06-D3(BJ)": -0.38, "rev-vdW-DF2": -0.46, "RPBE": -0.75, "ωB97M-V": -0.48}, "agreement": "The slab's 4 methods with dispersion agree on the sign, and span 0.10 eV, or 21% of r²SCAN+rVV10's value. RPBE, without dispersion, has the same sign as r²SCAN+rVV10.", "zero_point_term_to_add_eV": {"r²SCAN+rVV10": 0.05}}, {"quantity": "reaction energy before anything leaves", "definition": "The energy of the path's end less that of the reactants apart.", "eV": {"r²SCAN+rVV10": -1.73, "HSE06-D3(BJ)": -1.6, "rev-vdW-DF2": -1.56, "RPBE": -1.11, "ωB97M-V": -1.78}, "agreement": "The slab's 4 methods with dispersion agree on the sign, and span 0.22 eV, or 13% of r²SCAN+rVV10's value. RPBE, without dispersion, has the same sign as r²SCAN+rVV10.", "zero_point_term_to_add_eV": {"r²SCAN+rVV10": 0.13}}, {"quantity": "desorption energy of what leaves", "definition": "The energy of the products apart less that of the path's end. It includes the surface's relaxation afterwards, and no barrier to it was searched for.", "eV": {"r²SCAN+rVV10": 1.25, "HSE06-D3(BJ)": 1.22, "rev-vdW-DF2": 1.1, "RPBE": 0.36, "ωB97M-V": 1.3}, "agreement": "The slab's 4 methods with dispersion agree on the sign, and span 0.20 eV, or 16% of r²SCAN+rVV10's value. RPBE, without dispersion, has the same sign as r²SCAN+rVV10.", "zero_point_term_to_add_eV": {"r²SCAN+rVV10": -0.08}}], "rate_constants": {"about": "log₁₀ of rates in s⁻¹ over one saddle at one site, by harmonic transition-state theory. Each takes its method's energies, and r²SCAN+rVV10's quantum vibrations of the atoms that the zero-point terms cover, with those under 50 cm⁻¹ raised to that. The spread is that of the methods with dispersion. It isn't the whole error, since tunnelling, other paths, anharmonic motion and the other atoms' entropy are left out. None is given where a barrier is too low for the theory, or from a molecule that the method binds by under 3kT. They haven't been checked against measurements, and aren't rates of growth or etching.", "tables": [{"of": "From the path's start over saddle 2. The molecule can desorb instead, so this doesn't rank gases by how readily they react. In RPBE another saddle or minimum gives a larger rise, so there the step is probably slower. The products lie above this saddle, so the whole step can be far slower.", "rates": [{"celsius": 100, "log10_per_second": {"r²SCAN+rVV10": 2.9, "HSE06-D3(BJ)": 2.6, "rev-vdW-DF2": 4.3, "RPBE": 7.4, "ωB97M-V": 1.4}, "spread_in_decades": 2.9}, {"celsius": 200, "log10_per_second": {"r²SCAN+rVV10": 5.0, "HSE06-D3(BJ)": 4.8, "rev-vdW-DF2": 6.1, "RPBE": 8.5, "ωB97M-V": 3.9}, "spread_in_decades": 2.2}, {"celsius": 300, "log10_per_second": {"r²SCAN+rVV10": 6.4, "HSE06-D3(BJ)": 6.2, "rev-vdW-DF2": 7.3, "RPBE": 9.3, "ωB97M-V": 5.4}, "spread_in_decades": 1.9}, {"celsius": 400, "log10_per_second": {"r²SCAN+rVV10": 7.4, "HSE06-D3(BJ)": 7.2, "rev-vdW-DF2": 8.1, "RPBE": 9.8, "ωB97M-V": 6.6}, "spread_in_decades": 1.5}]}, {"of": "Backwards from the path's end over saddle 2. The molecule can desorb instead, so this doesn't rank gases by how readily they react. In RPBE another saddle or minimum gives a larger rise, so there the step is probably slower.", "rates": [{"celsius": 100, "log10_per_second": {"r²SCAN+rVV10": -0.2, "HSE06-D3(BJ)": -0.3, "rev-vdW-DF2": 0.2, "RPBE": 0.0, "ωB97M-V": -2.6}, "spread_in_decades": 2.8}, {"celsius": 200, "log10_per_second": {"r²SCAN+rVV10": 2.3, "HSE06-D3(BJ)": 2.2, "rev-vdW-DF2": 2.6, "RPBE": 2.4, "ωB97M-V": 0.4}, "spread_in_decades": 2.2}, {"celsius": 300, "log10_per_second": {"r²SCAN+rVV10": 3.9, "HSE06-D3(BJ)": 3.9, "rev-vdW-DF2": 4.2, "RPBE": 4.0, "ωB97M-V": 2.4}, "spread_in_decades": 1.8}, {"celsius": 400, "log10_per_second": {"r²SCAN+rVV10": 5.1, "HSE06-D3(BJ)": 5.0, "rev-vdW-DF2": 5.3, "RPBE": 5.2, "ωB97M-V": 3.7}, "spread_in_decades": 1.6}]}]}, "notes": ["A separate search over sites and conformers found no product of this equation alone that lies more than 0.05 eV below this path's."], "states": {"about": "All of these are r²SCAN+rVV10's, unless a key names another method. An atom's number is its place in the cell, and a bonded neighbour is any atom within about 1.3 times the sum of the covalent radii, which at a saddle can be a mere contact. Energies count from the surface before the step, with any arriving gas far away. An imaginary wavenumber is from DFT's curvature along a direction that the optimiser's model gave, so its size is a lower limit. Stiff vibrations are the harmonic ones above 1300 cm⁻¹, of the atoms around the reacting bonds alone. A slab's gap and edges are those of the whole thin slab at its k-points, surface states and underside included, so they aren't the material's own. Where a molecule has no bound empty level, its LUMO is a state of its box. The dipole is the whole cell's, and is positive where its positive end is on top.", "in_order": [{"state": "the surface before the step", "is": "a minimum", "lengths_Å": {"Hf125–N127": 2.02}, "bonded_neighbours_Å": {"Hf125": "O119 1.92, O116 2.05, O103 2.31, O109 2.57, N127 2.02, N136 2.24", "N127": "C128 1.45, C126 1.45, Hf125 2.02"}, "bader_charges_e": {"Hf125": 2.53, "N127": -1.27}, "gap_eV": {"r²SCAN+rVV10": 3.41, "HSE06-D3(BJ)": 4.35}, "band_edges_from_the_vacuum_eV": {"r²SCAN+rVV10": {"highest_filled": -5.23, "lowest_empty": -1.82}, "HSE06-D3(BJ)": {"highest_filled": -5.82, "lowest_empty": -1.47}}, "dipole_e_Å": 0.26}, {"state": "the arriving gas", "is": "a molecule of H₂O", "lengths_Å": {"O144–H145": 0.96}, "stiff_vibrations_per_cm": [1642, 3811, 3913], "bonded_neighbours_Å": {"O144": "H145 0.96, H146 0.96", "H145": "O144 0.96"}, "bader_charges_e": {"O144": -1.13, "H145": 0.57}, "homo_lumo_gap_eV": {"r²SCAN+rVV10": 7.22, "HSE06-D3(BJ)": 7.97}}, {"state": "the path's start", "is": "a minimum", "energy_eV": -1.55, "lengths_Å": {"H145–N127": 2.49, "Hf125–O144": 4.18, "O144–H145": 0.97, "Hf125–N127": 2.05}, "bonded_neighbours_Å": {"Hf125": "O119 1.93, O116 2.03, O103 2.39, O109 2.46, N127 2.05, N136 2.23", "N127": "C128 1.45, C126 1.46, Hf125 2.05", "O144": "H145 0.97, H146 1.01, Hf108 2.27", "H145": "O144 0.97"}, "bader_charges_e": {"Hf125": 2.53, "N127": -1.27, "O144": -1.26, "H145": 0.61, "sum over the atoms from the gas": 0.0}, "gap_eV": {"r²SCAN+rVV10": 3.75, "HSE06-D3(BJ)": 4.72}, "dipole_e_Å": 0.4, "other_bonds_since_the_reactants": "Hf108–O144 formed"}, {"state": "saddle 1", "is": "a saddle", "energy_eV": -0.75, "lengths_Å": {"H145–N127": 2.67, "Hf125–O144": 2.81, "O144–H145": 0.96, "Hf125–N127": 2.03}, "angles_deg": {"O144–H145–N127": 100, "Hf125–N127–H145": 82, "H145–O144–Hf125": 100, "N127–Hf125–O144": 75}, "imaginary_wavenumber_per_cm": 121, "bonded_neighbours_Å": {"Hf125": "O119 1.92, O116 2.04, O103 2.50, N127 2.03, N136 2.25", "N127": "C128 1.45, C126 1.45, Hf125 2.03", "O144": "H145 0.96, H146 1.02", "H145": "O144 0.96"}, "bader_charges_e": {"Hf125": 2.54, "N127": -1.26, "O144": -1.27, "H145": 0.58}, "gap_eV": {"r²SCAN+rVV10": 3.53, "HSE06-D3(BJ)": 4.5}, "dipole_e_Å": 0.45}, {"state": "intermediate 1", "is": "a minimum", "energy_eV": -1.0, "lengths_Å": {"H145–N127": 2.63, "Hf125–O144": 2.25, "O144–H145": 0.96, "Hf125–N127": 2.05}, "other_bonds_since_the_reactants": "O103–Hf125 parted"}, {"state": "saddle 2", "is": "a saddle", "energy_eV": -0.73, "lengths_Å": {"H145–N127": 1.41, "Hf125–O144": 2.18, "O144–H145": 1.15, "Hf125–N127": 2.2}, "angles_deg": {"O144–H145–N127": 144, "Hf125–N127–H145": 71, "H145–O144–Hf125": 75, "N127–Hf125–O144": 67}, "imaginary_wavenumber_per_cm": 851, "bonded_neighbours_Å": {"Hf125": "O119 1.92, O116 2.03, O144 2.18, O109 2.42, H145 2.19, N127 2.20, N136 2.24", "N127": "C128 1.45, C126 1.46, Hf125 2.20", "O144": "H146 0.98, H145 1.15, Hf125 2.18", "H145": "O144 1.15, Hf125 2.19"}, "bader_charges_e": {"Hf125": 2.6, "N127": -1.25, "O144": -1.28, "H145": 0.56}, "gap_eV": {"r²SCAN+rVV10": 3.52, "HSE06-D3(BJ)": 4.55}, "dipole_e_Å": 0.31, "other_bonds_since_the_reactants": "O103–Hf125 parted"}, {"state": "the path's end", "is": "a minimum", "energy_eV": -1.73, "lengths_Å": {"H145–N127": 1.02, "Hf125–O144": 1.96, "O144–H145": 2.69, "Hf125–N127": 2.42}, "bonded_neighbours_Å": {"Hf125": "O119 1.93, O144 1.96, O116 2.02, O109 2.41, N136 2.21, N127 2.42", "N127": "H145 1.02, C128 1.47, C126 1.47, Hf125 2.42", "O144": "H146 0.96, Hf125 1.96", "H145": "N127 1.02"}, "bader_charges_e": {"Hf125": 2.63, "N127": -1.1, "O144": -1.27, "H145": 0.39}, "gap_eV": {"r²SCAN+rVV10": 4.15, "HSE06-D3(BJ)": 5.13}, "dipole_e_Å": 0.7, "other_bonds_since_the_reactants": "O103–Hf125 parted"}, {"state": "the surface after the step", "is": "a minimum", "lengths_Å": {"Hf125–O144": 1.94}, "stiff_vibrations_per_cm": [3934], "bonded_neighbours_Å": {"Hf125": "O119 1.92, O144 1.94, O116 1.98, O109 2.38, N136 2.17", "O144": "H146 0.95, Hf125 1.94"}, "bader_charges_e": {"Hf125": 2.59, "O144": -1.27}, "gap_eV": {"r²SCAN+rVV10": 4.27, "HSE06-D3(BJ)": 5.28}, "band_edges_from_the_vacuum_eV": {"r²SCAN+rVV10": {"highest_filled": -6.04, "lowest_empty": -1.77}, "HSE06-D3(BJ)": {"highest_filled": -6.7, "lowest_empty": -1.42}}, "dipole_e_Å": 0.29, "other_bonds_since_the_reactants": "O103–Hf125 parted"}, {"state": "the leaving gas", "is": "a molecule of C₂H₇N", "lengths_Å": {"H145–N127": 1.01}, "bonded_neighbours_Å": {"N127": "H145 1.01, C126 1.45, C128 1.45", "H145": "N127 1.01"}, "bader_charges_e": {"N127": -1.03, "H145": 0.34}, "homo_lumo_gap_eV": {"r²SCAN+rVV10": 5.15, "HSE06-D3(BJ)": 5.6}}]}, "structures": {"about": "Positions in Å of the reacting groups and the atoms that hold them, with the vacuum along +z. The slab is periodic in its plane, so two bonded atoms may be printed a cell apart. The minima and saddles are r²SCAN+rVV10's.", "the path's start": "O103 12.76 7.53 15.14; Hf108 16.84 7.16 15.19; O109 10.26 8.98 15.40; O116 13.02 9.98 16.01; O119 11.00 6.97 17.04; Hf125 11.98 8.63 17.11; C126 13.20 7.31 19.64; N127 13.28 8.40 18.68; C128 14.27 9.38 19.09; H129 14.15 6.76 19.70; H130 12.98 7.68 20.65; H131 12.42 6.60 19.36; H132 13.99 9.89 20.02; H133 14.41 10.13 18.31; H134 15.25 8.90 19.28; N136 10.89 10.54 17.44; O144 15.83 6.99 17.21; H145 15.37 7.80 17.47; H146 15.11 6.27 17.22", "saddle 1": "O103 12.77 7.49 15.07; Hf108 16.84 7.14 15.12; O109 10.23 8.97 15.32; O116 13.07 9.93 16.04; O119 11.05 7.02 17.04; Hf125 12.19 8.55 17.25; C126 12.28 7.58 20.20; N127 12.78 8.50 19.19; C128 13.87 9.31 19.70; H129 13.07 6.90 20.55; H130 11.89 8.11 21.08; H131 11.48 6.97 19.78; H132 13.56 9.94 20.55; H133 14.26 9.98 18.92; H134 14.71 8.69 20.07; N136 10.94 10.42 17.42; O144 14.74 7.38 17.22; H145 15.06 7.65 18.09; H146 14.37 6.43 17.30", "saddle 2": "O103 12.74 7.47 14.85; Hf108 16.88 7.14 15.07; O109 10.23 9.03 15.51; O116 12.92 9.89 16.07; O119 11.06 7.00 16.99; Hf125 11.80 8.74 17.32; C126 10.85 7.61 20.12; N127 11.84 8.49 19.51; C128 12.33 9.46 20.48; H129 11.26 7.13 21.02; H130 9.95 8.16 20.43; H131 10.56 6.83 19.41; H132 11.53 10.12 20.84; H133 13.11 10.08 20.04; H134 12.76 8.95 21.35; N136 10.83 10.74 17.44; O144 13.70 7.92 18.04; H145 13.00 7.91 18.95; H146 13.88 7.01 17.71", "the path's end": "O103 12.73 7.46 14.59; Hf108 16.87 7.14 15.07; O109 10.12 9.08 15.61; O116 12.82 9.76 16.11; O119 11.29 7.05 16.92; Hf125 11.63 8.87 17.48; C126 8.72 7.74 18.69; N127 10.05 8.15 19.16; C128 10.00 8.82 20.47; H129 8.18 7.17 19.45; H130 8.14 8.62 18.42; H131 8.87 7.11 17.81; H132 9.42 9.74 20.39; H133 11.02 9.07 20.77; H134 9.53 8.19 21.23; N136 10.79 10.92 17.50; O144 12.87 8.72 18.99; H145 10.60 7.30 19.27; H146 13.75 8.40 19.12"}, "notes_on_the_results": {"doubts": ["In the path's start, from which the barrier counts, the gas is bonded to Hf108 and not to the reacting site. It binds there by 1.55 eV in r²SCAN+rVV10, so much of that value may be its release, and not the reaction's own barrier."]}, "run_times": ["search for the lowest product with the learned potential PET-MAD and D3(BJ), 3 runs (146 to 163 atoms): 668 to 1,048 s each on 16 vCPUs (AMD EPYC).", "first guesses at the step's saddles with the learned potential PET-MAD and D3(BJ), 3 runs (146 to 163 atoms): 468 to 878 s each on 16 vCPUs (AMD EPYC, Intel Xeon).", "relaxations with a learned potential, and not DFT, 4 runs (136 to 153 atoms): 21 to 112 s each on one shared H100.", "checks of the proposed structures with the learned potential PET-MAD and D3(BJ), 4 runs (146 to 163 atoms): 74 to 1,054 s each on 8 vCPUs (AMD EPYC, Intel Xeon).", "r²SCAN+rVV10 relaxation in our DFT code, with the learned potential PET-MAD choosing the steps, 20 runs (126 to 153 atoms): 44 to 141 s each on 16 vCPUs (AMD EPYC, Intel Xeon).", "r²SCAN+rVV10 single point in our DFT code, with a search for lower electronic states, 25 runs (126 to 153 atoms): 99 to 250 s each on 16 vCPUs (AMD EPYC, Intel Xeon).", "r²SCAN+rVV10 relaxation of a molecule in our DFT code, with the learned potential PET-MAD choosing the steps (37 atoms): 97 s on 16 vCPUs (AMD EPYC).", "r²SCAN+rVV10 single point of a molecule in our DFT code, with a search for lower electronic states (37 atoms): 53 s on 16 vCPUs (AMD EPYC).", "search for the step's paths with the learned potential PET-MAD and D3(BJ) (146 atoms): 5,501 s on 16 vCPUs (AMD EPYC).", "searches for saddles and their ends with a learned potential, and not DFT, 3 runs (146 atoms): 16 to 189 s each on one shared H100.", "turning groups about their bonds, with no energies: 3 s on 4 vCPUs (AMD EPYC).", "r²SCAN+rVV10 relaxation of a molecule in our DFT code, with the learned potential PET-MAD choosing the steps, 3 runs (3 to 10 atoms): 12 to 26 s each on 8 vCPUs (AMD EPYC).", "r²SCAN+rVV10 single point of a molecule in our DFT code, with a search for lower electronic states, 3 runs (3 to 10 atoms): 15 to 31 s each on 8 vCPUs (AMD EPYC).", "r²SCAN+rVV10 search for saddles and their ends in our DFT code, with the learned potential PET-MAD choosing the steps (146 atoms): 1,518 s on 16 vCPUs (AMD EPYC).", "rev-vdW-DF2 single point of a molecule in our DFT code, with a search for lower electronic states, 2 runs (3 to 10 atoms): 11 to 16 s each on 8 vCPUs (AMD EPYC).", "RPBE single point of a molecule in our DFT code, with a search for lower electronic states, 2 runs (3 to 10 atoms): 6 to 10 s each on 8 vCPUs (AMD EPYC).", "HSE06-D3(BJ) single point of a molecule in our DFT code, with a search for lower electronic states, 2 runs (3 to 10 atoms): 12 to 20 s each on 8 vCPUs (AMD EPYC).", "ωB97M-V single point of a molecule in our DFT code, with a search for lower electronic states, 2 runs (3 to 10 atoms): 34 to 49 s each on 8 vCPUs (AMD EPYC).", "rev-vdW-DF2 single point in our DFT code, with a search for lower electronic states (143 atoms): 87 s on 16 vCPUs (AMD EPYC).", "RPBE single point in our DFT code, with a search for lower electronic states (143 atoms): 104 s on 16 vCPUs (Intel Xeon).", "HSE06-D3(BJ) single point in our DFT code, with a search for lower electronic states (143 atoms): 23 s on one H200.", "ωB97M-V single point in our DFT code, with a search for lower electronic states (143 atoms): 51 s on one H200.", "rev-vdW-DF2 single points on 5 structures in our DFT code, with a search for lower electronic states (146 atoms): 394 s on 16 vCPUs (AMD EPYC).", "RPBE single points on 5 structures in our DFT code, with a search for lower electronic states (146 atoms): 313 s on 16 vCPUs (AMD EPYC).", "HSE06-D3(BJ) single points on 5 structures in our DFT code, with a search for lower electronic states (146 atoms): 106 s on one H200.", "ωB97M-V single points on 5 structures in our DFT code, with a search for lower electronic states (146 atoms): 258 s on one H200.", "r²SCAN+rVV10 force constants by finite differences in our DFT code, 6 runs (136 to 146 atoms): 508 to 2,826 s each on 16 vCPUs (AMD EPYC, Intel Xeon).", "r²SCAN+rVV10 force constants by finite differences in our DFT code, 2 runs (3 to 10 atoms): 35 to 153 s each on 8 vCPUs (AMD EPYC)."]}